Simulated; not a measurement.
{"formula": "Zr3Mn2Ni4", "space_group": "P-1", "property": "orbital make-up of the electronic states", "method": {"name": "r²SCAN, with Löwdin's projections of the states", "program": "our DFT code", "known_error": "In our tests on 61 crystals, our DFT code and VASP agreed within 0.05 eV on a centre and 1 point on a share nine times in ten, but another choice of orbitals often changes a share by 10 to 60% of itself, and typically moves a centre by 0.1 eV, or by 0.3 for an early metal's d and 0.7 for a metal's p."}, "notes": ["Our DFT code projects the states on free atoms' orbitals, made orthogonal by Löwdin's method, and our own script averages over energy, so counts and shares are approximate.", "A shell's centre is the mean energy of the middle 80% of its filled states, over all its element's atoms, and its marks are the means around their 10% and 90% points. Its count includes its share of the bonds, so a formally empty shell has one too.", "Energies are from the Fermi level, and states are counted down to −12 eV, or −17 for Zr 4d. A shell may have gaps between its marks, so its centre is a mean and needn't be a level. Weight in a distant band can pull a mark far out, and the centre too.", "Densities of states are of both spins, and are converged to about 5%, except beside narrow peaks and in dips. Those at the Fermi level are averaged over about 0.1 eV, so beside a steep edge they take in its tail.", "The rest of the states lies in shells that aren't named, such as most elements' outer s, or in no orbital, as between the atoms. Most metals' empty p shells aren't projected on, so their neighbours' counts and shares take in part of that weight.", "The remaining notes are on the crystal's structure and ground state.", "r²SCAN can give a metal moments that are too large, or that the real one lacks, and can choose the wrong order."], "values": {"filled_shells": {"Zr 4d": {"electrons_per_atom": 3.2, "centre_eV": -2.33, "lower_mark_eV": -4.5, "upper_mark_eV": -0.4}, "Mn 3d": {"electrons_per_atom": 5.7, "centre_eV": -2.73, "lower_mark_eV": -4.3, "upper_mark_eV": -1.0}, "Ni 3d": {"electrons_per_atom": 8.8, "centre_eV": -2.36, "lower_mark_eV": -3.7, "upper_mark_eV": -1.1}}, "states_at_the_fermi_level_per_eV_per_atom": 0.82, "mean_states_per_eV_per_atom_in_ranges_from_the_fermi_level": {"−1.5 to 0 eV": 0.98, "−0.3 to 0 eV": 0.78, "0 to 0.3 eV": 0.92, "0 to 1.5 eV": 1.07}, "shares_at_the_fermi_level_percent": {"Zr 4d": 43, "Ni 3d": 28, "Mn 3d": 11, "the rest": 18}, "states_at_the_fermi_level_per_eV_per_atom_of_its_element": {"Zr 4d": 1.06, "Mn 3d": 0.42, "Ni 3d": 0.52}}, "structure": {"cell": {"a": 5.016, "b": 4.973, "c": 12.206, "alpha": 89.2, "beta": 90.54, "gamma": 119.86}, "sites": [["Zr", "2i", 0.1522, 0.8333, 0.7887], ["Zr", "2i", 0.1676, 0.8325, 0.5395], ["Zr", "2i", 0.4875, 0.4979, 0.8738], ["Mn", "1a", 0, 0, 0], ["Mn", "1d", 0.5, 0, 0], ["Mn", "2i", 0.3371, 0.6671, 0.3331], ["Ni", "1c", 0, 0.5, 0], ["Ni", "1h", 0.5, 0.5, 0.5], ["Ni", "2i", 0.1701, 0.8365, 0.1673], ["Ni", "2i", 0.1638, 0.3342, 0.6645], ["Ni", "2i", 0.3373, 0.1664, 0.3348]], "relaxed_in": "r²SCAN", "starting_structure": "a calculated one from the Materials Project"}, "ground_state": {"method": "r²SCAN", "program": "our DFT code", "energy_above_hull_meV_per_atom": 33, "magnetic_order": "ferrimagnetic"}, "notes_on_the_results": {"notes": ["Within 1.5 eV of the Fermi level the density of states, per eV and atom and averaged over about 0.1 eV, is highest (1.67) at the lower end of that range. Within 1.5 eV of the Fermi level it is lowest (0.68) at the upper end of that range."]}, "run_times": {"this_property": ["Our DFT code, r²SCAN single point with density of states (18 atoms, 192 k-points, 1,350-point k-mesh for the density of states, spin-polarised): 14 min on 16 vCPUs (Intel Xeon)."]}}